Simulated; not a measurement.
{"formula": "Li2SrGeS4", "space_group": "I-42m", "property": "point defect", "of": {"defect": "Sr on Li's site"}, "method": {"name": "HSE06 supercell at one k-point, with the atoms held where r²SCAN left them after a search in PBEsol, and corrected for its size", "program": "VASP 6.6.1, with our DFT code for the band gap and the permittivities, and pydefect 0.10.1 for the correction"}, "notes": ["Charges from +1 to −1 were calculated, in a supercell of 48 atoms whose images lie 10.2 Å apart. There, at one mean-value k-point, away from Γ, VASP relaxed eleven defect structures with PBEsol, and then, with r²SCAN, the best at each charge that the defect held. A relaxation stops, often at its first step in the second functional, once it is predicted to gain under 4 meV more in the first or 8 meV in the second, and that gain is counted. One that runs out of steps may have up to 50 meV left. The size correction (after Kumagai and Oba) uses a static permittivity of 8.7 to 9.9 by axis.", "This Sr has its usual valence at a charge of +1, so at −1 the last electrons may be trapped on the host's atoms beside it. Only the nearest neighbours are listed, so longer bonds may be left out.", "The remaining notes are on the crystal's structure and ground state.", "The gap in r²SCAN is typically 20 to 30% too narrow, by our tests."], "caution": "Some of these results are doubtful; see the notes after them.", "values": {"host_band_gap_eV": 3.25, "stable_charges": null, "transition_levels": [{"charges": "+1/-1", "above_valence_band_eV": null, "below_conduction_band_eV": null}]}, "structure": {"cell": {"a": 6.56, "c": 7.822}, "sites": [["Li", "4d", 0, 0.5, 0.25], ["Sr", "2a", 0, 0, 0], ["Ge", "2b", 0, 0, 0.5], ["S", "8i", 0.1959, 0.1959, 0.3379]], "relaxed_in": "r²SCAN", "starting_structure": "a measured one from the Crystallography Open Database"}, "ground_state": {"method": "r²SCAN", "program": "our DFT code", "energy_above_hull_meV_per_atom": 0, "magnetic_order": "none"}, "notes_on_the_results": {"notes": ["VASP then ran HSE06 on three of the defect's structures and on the perfect cell, with the atoms held. Those are the states that were stable in r²SCAN or might become so, and the hybrid hasn't tested any other charge. The valence-band top is the perfect cell's highest level, moved by r²SCAN's step from its k-point to the true top, and the gap of 3.2 eV is HSE06's by our DFT code.", "As the Fermi level rises through the gap, the defect's charge seems to go from +1 to −1. (+1/−1) isn't settled: at a charge of 0, the study in r²SCAN, with self-interaction taken out, traps its electron, and the hybrid binds it less than that study does, and by under 0.6 eV if at all, on a structure from that study. Whatever that state's energy, the charges +1 and −1 cross 3.06 eV above the valence-band top and 0.19 eV below the conduction-band bottom, so the donor level is at least that deep. The charge of −1 may not be stable at all, since the state at a charge of 0 may lie lower.", "Counting from the valence-band top, the study from r²SCAN's energies, in the same gap, has (+1/0) at 2.83 eV; (0/−1) unsettled at 3.22 eV. That study's energy at a charge of 0 isn't plain r²SCAN's, whose self-interaction tends to spread a carrier. The trapped electron's energy is taken from its orbital, as calculated in the same structure without that carrier. Not all of that study's levels are settled.", "At a charge of +1, it has 6 S at 2.77 to 3.12 Å, where Li had 4 S at 2.47 Å, and lies 0.8 Å off the site. At a charge of −1, it has 6 S at 2.78 to 3.27 Å and 1 Li at 3.35 Å, where Li had 4 S at 2.47 Å, and lies 0.7 Å off the site, and one S atom has moved 0.8 Å off its site.", "With self-interaction taken out, the study in r²SCAN traps an electron 0.41 eV from the conduction-band bottom, at a charge of 0. Methods can differ by half an eV or more on such a carrier, even on one structure.", "These further numbers aren't settled. A state at a charge of 0 isn't counted, since a carrier is bound less than in r²SCAN with its self-interaction taken out. If it is counted, then by HSE06's own states, at +1, 0 and −1, (+1/0) lies 0.01 eV inside the conduction band.", "HSE06 often makes so wide a gap too narrow, by a few tenths of an eV or, in the widest, by over 2 eV, so levels may lie further from one edge or both than is given, and one just inside the true gap may be missed."], "on_the_method": {"known_error": "This sort of defect wasn't checked systematically, but donors' levels deeper than 0.1 eV were 0.3 eV from measured ones on average, and anion vacancies' 0.5 eV."}}, "run_times": {"this_property": ["Our DFT code, r²SCAN single point (8 atoms, 75 k-points): 6 s on 4 vCPUs (Intel Xeon).", "Our DFT code, HSE06 single point with band energies (8 atoms, 75 k-points, bands at 3 k-points): 24 s on 16 vCPUs (AMD EPYC).", "Our DFT code, r²SCAN single point with band energies (8 atoms, 5×5×5 k-mesh, bands at 4 k-points): 5 s on 4 vCPUs (Intel Xeon).", "Our DFT code, r²SCAN DFPT Γ-point phonons, permittivity and Born charges with their ground state (8 atoms, 5×5×5 k-mesh, further k-points of its own for the field's response): 18 s on 16 vCPUs (AMD EPYC).", "pydefect, finite-size charge corrections, 18 runs: 1 to 3 s each on 4 vCPUs (AMD EPYC), summing to 37 s.", "Its runs, timed or not, include those on the perfect crystal, and the semilocal search for the defect's structures."]}}